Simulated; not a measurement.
{"formula": "Ni2RhGe", "space_group": "Fmmm", "property": "magnetic ground state among collinear orders", "method": {"name": "r²SCAN", "program": "dft", "known_error": "On metals of V to Ni other than oxides and halides in our tests, it told rightly whether a magnet has a net moment or is an antiferromagnet in 82 of 96, made strong magnets' net moments 14% too large on average, and gave moments to 13 of 22 that have no magnetic order. Its competing phases and elements may have used any of our builds. Put on one zero, their energies agreed within 0.13 meV per atom in nine of ten, but about one magnetic run in fifty ended in another state."}, "notes": ["The moments are spins alone, and a site's is that within a sphere whose radius is about 0.4 of its atom's shortest bond.", "A label such as Ni1 counts that element's sites, in the structure's order.", "Moments that are too large can reverse the polarisation's sign, as they do in iron.", "In our tests r²SCAN made most magnetic metals' net moments too large, a few by over half. A weak moment can be several times too large, and even a large one may not be real."], "caution": "Some of these results are doubtful; see the notes after them.", "values": {"magnetic_order": "ferromagnetic", "kind_of_order_is_decided_in_this_method": true, "net_moment_μB_per_formula_unit": 1.02, "magnetisation_T": 0.24, "site_moments_μB": {"Ni1": 0.45, "Ni2": 0.48, "Rh": 0.23}, "spin_polarisation_at_fermi_level_percent": -55, "list_of_orders": [{"order": "parallel spins", "energy_meV_per_magnetic_atom": 0}, {"order": "spins opposed in none of the Ni1–Ni2 pairs at 2.54 Å, all of the Ni2–Ni2 pairs at 3.45 Å, none at 3.49 Å and none at 3.70 Å (no moment on Rh)", "energy_meV_per_magnetic_atom": 15.5}, {"order": "spins opposed in 1/4 of the Ni1–Ni2 pairs at 2.54 Å, none of the Ni2–Ni2 pairs at 3.45 Å, half at 3.49 Å and half at 3.70 Å (0.3 μB on Ni and 0.1 μB on Rh)", "energy_meV_per_magnetic_atom": 24}]}, "structure": {"cell": {"a": 6.95, "b": 7.35, "c": 7.603}, "sites": [["Ni", "8f", 0.25, 0.25, 0.25], ["Ni", "8i", 0, 0, 0.2269], ["Rh", "8g", 0.2858, 0, 0], ["Ge", "8h", 0, 0.2294, 0]], "relaxed_in": "r²SCAN", "starting_structure": "a calculated one from the Alexandria database"}, "ground_state": {"method": "r²SCAN", "program": "dft", "energy_above_hull_meV_per_atom": 57}, "notes_on_the_results": {"notes": ["By their coarse meshes of k-points, the list's energies can be several meV off.", "The polarisation is averaged over about 0.1 eV, and is negative since it favours the minority spin.", "This is the lowest state found from 31 collinear starts. The list's distances and energies, per Ni, are from rougher runs with fewer k-points, on the structure relaxed from parallel spins. With the two compared states relaxed and with the full k-points, the best other state lies 14.3 meV per Ni higher. The list leaves out further states, from +24 up."]}}